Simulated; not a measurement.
{"formula": "AgCO2N3", "space_group": "Pbcm", "property": "electric field gradients and quadrupole couplings", "method": {"name": "r²SCAN", "program": "dft", "known_error": "In our tests on 74 crystals, 83 quadrupole couplings of various elements lay typically 10% from the measured ones, and within 25% four times in five, though small ones can be far off."}, "notes": ["The gradients are for atoms at rest. Vzz is the tensor's principal value of largest size. A coupling is the size of eQVzz/h, for the isotope's tabulated quadrupole moment Q (Stone, IAEA, INDC(NDS)-0833, 2021). A site's number counts its element's sites in the structure's order.", "The remaining notes are on the crystal's structure and ground state.", "r²SCAN puts Cu's and Ag's filled d levels too high, so such a compound's gap is typically 0.6 to 1.1 eV too narrow, and can close."], "caution": "Some of these results are doubtful; see the notes after them.", "values": {"sites": {"Ag": {"Vzz_1e21_V_per_m2": -17.0, "asymmetry": 0.61}, "C": {"Vzz_1e21_V_per_m2": -2.62, "asymmetry": 0.07}, "O1": {"Vzz_1e21_V_per_m2": 20.6, "asymmetry": 0.99, "isotope": "17O", "quadrupole_coupling_size_MHz": 12.7, "highest_NQR_line_MHz": 3.38}, "O2": {"Vzz_1e21_V_per_m2": 20.2, "asymmetry": 0.94, "isotope": "17O", "quadrupole_coupling_size_MHz": 12.5, "highest_NQR_line_MHz": 3.33}, "N1": {"Vzz_1e21_V_per_m2": 3.23, "asymmetry": 0.79, "Vzz_axis": "at 89° to its shortest bond (to C)", "isotope": "14N", "quadrupole_coupling_size_MHz": 1.6, "highest_NQR_line_MHz": 1.51}, "N2": {"Vzz_1e21_V_per_m2": 10.2, "asymmetry": 0.54, "Vzz_axis": "at 46° to its shortest bond (to C)", "isotope": "14N", "quadrupole_coupling_size_MHz": 5.05, "highest_NQR_line_MHz": 4.46}, "N3": {"Vzz_1e21_V_per_m2": -0.89, "asymmetry": 0.71, "Vzz_axis": "along c", "isotope": "14N", "quadrupole_coupling_size_MHz": 0.441, "highest_NQR_line_MHz": 0.409}}}, "structure": {"cell": {"a": 5.536, "b": 12.339, "c": 5.661}, "sites": [["Ag", "4d", 0.0217, 0.2125, 0.25], ["C", "4d", 0.1734, 0.47, 0.25], ["O", "4d", 0.3861, 0.0217, 0.25], ["O", "4d", 0.5184, 0.6929, 0.25], ["N", "4d", 0.1091, 0.3804, 0.25], ["N", "4d", 0.2229, 0.5736, 0.25], ["N", "4d", 0.4657, 0.596, 0.25]], "relaxed_in": "r²SCAN", "starting_structure": "a calculated one from the Materials Project"}, "ground_state": {"method": "r²SCAN", "program": "dft", "energy_above_hull_meV_per_atom": 770, "magnetic_order": "none"}, "notes_on_the_results": {"notes": ["By Löwdin's projections, N1's p orbital along the axis of Vzz holds 1.17 electrons, and the two across it 1.37 each on average; N2's p orbital along the axis of Vzz holds 1.00 electrons, and the two across it 1.48 each on average; N3's p orbital along the axis of Vzz holds 1.17 electrons, and the two across it 1.01 each on average. These counts move charge from anions to cations, so they compare only between sites with like neighbours, and to about 0.03 electron. In our tests such counts followed large changes of a gradient, but not always those of about 10%.", "Where the asymmetry is near 1, Vzz's sign and axis say little."]}, "run_times": {"this_property": ["r²SCAN single point with electric field gradients (28 atoms, 100 k-points): 13 s on 16 vCPUs (AMD EPYC).", "r²SCAN single point (28 atoms, 100 k-points): 14 s on 16 vCPUs (AMD EPYC).", "Together these used 7.2 vCPU-minutes."]}}